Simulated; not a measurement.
{"formula": "Si2Se", "space_group": "Cmcm", "property": "point defect", "of": {"defect": "Se vacancy"}, "method": {"name": "HSE06 supercell at one k-point, with the atoms held where r²SCAN+rVV10 left them after a search in PBEsol, and corrected for its size", "program": "VASP 6.6.1, with our DFT code for the band gap and the permittivities, and pydefect 0.10.1 for the correction", "known_error": "Seven anion vacancies' levels were 0.5 eV from measured ones on average; those tests had no host whose gap r²SCAN closes."}, "caution": "Some of these results are doubtful; see the notes after them.", "structure": {"cell": {"a": 3.909, "b": 19.45, "c": 3.606}, "sites": [["Si", "4c", 0, 0.0371, 0.25], ["Si", "4c", 0, 0.6048, 0.25], ["Se", "4c", 0, 0.3201, 0.25]], "relaxed_in": "r²SCAN+rVV10", "starting_structure": "a calculated one from the Alexandria database"}, "values": {"host_band_gap_eV": 0.5, "stable_charges": [0, -1], "transition_levels": [{"charges": "0/-1", "above_valence_band_eV": 0.28, "below_conduction_band_eV": 0.23}]}, "ground_state": {"method": "r²SCAN+rVV10", "program": "our DFT code", "energy_above_hull_meV_per_atom": 53, "magnetic_order": "none"}, "notes_on_the_results": {"notes": ["Charges from +2 to −2 were calculated, in a supercell of 54 atoms whose images lie 10.8 Å apart. There, at one mean-value k-point, away from Γ, VASP relaxed 14 defect structures with PBEsol, and then, with r²SCAN+rVV10, the best at each charge that the defect held. A relaxation stops, often at its first step in the second functional, once it is predicted to gain under 4 meV more in the first or 8 meV in the second, and that gain is counted. One that runs out of steps may have up to 50 meV left. The size correction (after Kumagai and Oba) uses a static permittivity of 7.0 to 10.6 by axis, from our DFT code's perturbation theory with r²SCAN. That functional gives this crystal a direct gap of only 0.07 eV, so the permittivity is a rough one, from a coarse k-mesh that avoids the points of high symmetry.", "VASP then ran HSE06 on three of the defect's structures and on the perfect cell, with the atoms held. Those are the states that were stable in r²SCAN or might become so, and the hybrid hasn't tested any other charge. The valence-band top is the perfect cell's highest level, moved by r²SCAN's step from its k-point to the true top, and the gap of 0.5 eV is HSE06's by our DFT code.", "As the Fermi level rises through the gap, the defect's charge goes from 0 to −1. (0/−1) lies 0.28 eV above the valence-band top and 0.23 eV below the conduction-band bottom. No positive state was found to be stable in the gap.", "Counting from the valence-band top, the study from r²SCAN+rVV10's energies, in the same gap, has (0/−1) at 0.23 eV.", "At a charge of 0, its 2 nearest Si (at first 2.32 Å away) move about 0.2 Å inwards. At a charge of −1, with one unpaired electron and 59% of the atoms' spin on two Si, its 2 nearest Si (at first 2.32 Å away) move about 0.25 Å inwards.", "In r²SCAN+rVV10 the crystal's bands meet or nearly do, so its step to the valence-band top is rough.", "The remaining notes are on the crystal's structure and ground state.", "The ground state's bands, in r²SCAN+rVV10, touch or overlap only slightly, and that functional can close a real gap."]}, "run_times": {"this_property": ["Our DFT code, r²SCAN single point, 2 runs (6 atoms): 5 s (80 k-points) and 9 s (640 k-points) on 4 vCPUs (AMD EPYC).", "Our DFT code, r²SCAN single point with band energies (6 atoms, 320 k-points, bands at 288 k-points): 5 s on 16 vCPUs (AMD EPYC).", "Our DFT code, r²SCAN single point with band energies (6 atoms, 320 k-points, bands at 4 k-points): 6 s on 4 vCPUs (AMD EPYC).", "Our DFT code, HSE06 single point with band energies, 2 runs (6 atoms, 100 k-points): 16 s (bands at 1 k-point) and 37 s (bands at 4 k-points) on 16 vCPUs (AMD EPYC).", "Our DFT code, r²SCAN single point with band energies (6 atoms, 160 k-points, bands at 4 k-points): 11 s on 4 vCPUs (Intel Xeon Platinum 8124M).", "Our DFT code, r²SCAN DFPT permittivity and Born charges with their ground state (6 atoms, 60 k-points): 2.5 min on 4 vCPUs (Intel Xeon 6975P-C).", "Our DFT code, r²SCAN DFPT Γ-point phonons with their ground state (6 atoms, 60 k-points): 5.3 min on 4 vCPUs (Intel Xeon Platinum 8488C).", "pydefect, finite-size charge corrections, 15 runs: 2 to 4 s each on 4 vCPUs, summing to 37 s.", "Its runs, timed or not, include those on the perfect crystal, and the semilocal search for the defect's structures."]}}